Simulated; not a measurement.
{"formula": "TlBiSnS3", "space_group": "P2_1/m", "property": "relaxed structure and formation energy", "method": {"name": "r²SCAN+rVV10", "program": "dft", "known_error": "On layered crystals in our tests, it missed measured formation enthalpies by 0.08 eV per atom and volumes by 1.9% on average. Its competing phases and elements may have used any of our builds. Put on one zero, their energies agreed within 0.13 meV per atom in nine of ten, but about one magnetic run in fifty ended in another state."}, "notes": ["A learned potential took the relaxation's first steps, and DFT finished it. No distortion of lower symmetry was looked for, except any that an order of spins or orbitals brings, so the crystal may be unstable against one.", "The values with spin–orbit coupling rest on a further run, with no atom moved. All the others leave it out. In our tests on four compounds of Pb, formation energies lay 0.12 eV per atom below measured enthalpies on average without the coupling, and 0.03 below with it.", "The hull is built from a list of measured and predicted phases of these elements, in the same method. Most of those were relaxed by a learned potential and then loosely by DFT, which in a few left the potential's cell as it was.", "Without spin–orbit coupling, which lowers free atoms of Tl, Pb, Bi and Po, the cohesive energy is too high.", "A label such as S1 counts that element's sites, in the structure's order.", "Our list of phases has no other structure of this formula, so none was compared.", "Its two gaps alone don't show whether spin–orbit coupling has inverted the bands.", "Without spin–orbit coupling, the gap in r²SCAN+rVV10 of a compound of Pb, Bi or Po can be far wider than the real one, as it is in PbTe and Bi₂Te₃.", "With spin–orbit coupling a gap in r²SCAN+rVV10 is usually too narrow, unless the bands are inverted, so it needn't be nearer the real one than the gap without."], "structure": {"cell": {"a": 8.095, "b": 4.074, "c": 9.478, "beta": 94.88}, "sites": [["Tl", "2e", 0.0894, 0.25, 0.1841], ["Bi", "2e", 0.4043, 0.25, 0.833], ["Sn", "2e", 0.7434, 0.25, 0.512], ["S", "2e", 0.139, 0.25, 0.6386], ["S", "2e", 0.4768, 0.25, 0.3364], ["S", "2e", 0.7311, 0.25, 0.0029]], "relaxed_in": "r²SCAN+rVV10", "before_relaxation": {"source": "a calculated one from the Alexandria database", "space_group": "P2_1/m", "cell": {"a": 7.927, "b": 4.127, "c": 10.036, "beta": 93.31}, "sites": [["Tl", "2e", 0.0851, 0.25, 0.1762], ["Bi", "2e", 0.4135, 0.25, 0.8333], ["Sn", "2e", 0.7416, 0.25, 0.4924], ["S", "2e", 0.1316, 0.25, 0.6532], ["S", "2e", 0.4604, 0.25, 0.3322], ["S", "2e", 0.7206, 0.25, 0.0075]]}}, "values": {"formation_energy_eV_per_atom": -0.494, "energy_above_hull_meV_per_atom": 14, "cohesive_energy_eV_per_atom": 3.43, "band_gap_eV": 0.96, "gap_is_direct": false, "least_direct_gap_eV": 1.14, "density_g_per_cm3": 6.7, "volume_Å3_per_atom": 25.96, "magnetic_order": "none", "formation_energy_with_spin_orbit_eV_per_atom": -0.412, "band_gap_with_spin_orbit_eV": 0.72, "least_direct_gap_with_spin_orbit_eV": 0.85, "dimensions_of_bonding": 2, "is_polar": false, "nearest_neighbours_Å": {"Sn–S": 2.61, "Bi–S": 2.71, "Tl–S": 3.14}, "neighbours": {"Tl": "6 S at 3.14 to 3.34 Å and 2 Sn at 3.69 Å [TlS₆ octahedron, angles 76 to 109°]", "Bi": "6 S at 2.71 to 2.98 Å [BiS₆ octahedron, angles 84 to 94°]", "Sn": "6 S (3 at 2.61 to 2.71 and 3 at 3.13 to 3.32 Å) and 2 Tl at 3.69 Å", "S1": "3 Sn (2 at 2.71 and 1 at 3.32 Å), 1 Bi at 2.71 Å and 2 Tl at 3.30 Å", "S2": "3 Sn (1 at 2.61 and 2 at 3.13 Å), 2 Bi at 2.81 Å and 1 Tl at 3.34 Å", "S3": "3 Bi (2 at 2.84 and 1 at 2.98 Å) and 3 Tl (2 at 3.14 and 1 at 3.24 Å)"}, "shortest_distances_of_other_pairs_Å": {"Bi–Sn": 3.95, "Bi–Bi": 3.97}, "lowest_mixture_of_other_formulas": [{"formula": "TlBiS2", "space_group": "R-3m", "share_of_atoms": 0.667, "formation_energy_eV_per_atom": -0.502, "structure_is_from": "the Materials Project"}, {"formula": "SnS", "space_group": "Pnma", "share_of_atoms": 0.333, "formation_energy_eV_per_atom": -0.522, "structure_is_from": "the Materials Project"}], "energy_above_that_mixture_meV_per_atom": 14}, "notes_on_the_results": {"notes": ["Through its 6 S, Tl shares edges with 4 Tl, 5 Bi and 3 Sn, and corners with 3 Bi and 3 Sn. Through its 6 S, Bi shares edges with 5 Tl, 4 Bi and 3 Sn, and corners with 3 Tl and 3 Sn. Through its 6 S, Sn shares edges with 3 Tl, 3 Bi and 6 Sn, and corners with 3 Tl and 3 Bi.", "The strongest bonds, judged by their lengths, form layers, and the shortest contact between those is Sn–S at 3.13 Å. The longer bonds between the layers would make it count as three-dimensional if all were about 0.1 Å shorter, so calling it layered says little about how firmly the layers hold.", "The formation energy is relative to hcp Tl, rhombohedral Bi, grey Sn and orthorhombic S₈.", "No moments survive from a start with parallel spins.", "The band gap is indirect, from a point near k = (0, 0, 0.39) to a point near k = (0.5, 0.42, −0.5). The least direct gap lies at a point near k = (0.5, 0.42, −0.5). Here k is in the reciprocal axes of the conventional cell."]}, "run_times": {"relaxation_and_ground_state": ["The learned potential PET-MAD, first guess at the structure, which DFT may not use (12 atoms): 12 s on 4 vCPUs (Intel Xeon).", "r²SCAN+rVV10 single point, 2 runs (12 atoms): 16 s (24 k-points) and 17 s (36 k-points, spin-polarised) on 4 vCPUs (Intel Xeon).", "r²SCAN+rVV10 relaxation, 2 runs (12 atoms): 13 s (140 k-points, 5 steps) and 16 s (36 k-points, 11 steps) on 16 vCPUs (AMD EPYC).", "r²SCAN+rVV10 single point with band energies, 5 runs (12 atoms, 36 k-points): from 7 s (bands at 45 k-points) to 12 s (bands at 86 k-points) on 16 vCPUs (AMD EPYC), summing to 44 s.", "r²SCAN+rVV10+SOC single point with band energies, 2 runs (12 atoms, 24 k-points): 10 s (with a search for the band edges over many further k-points) and 12 s (bands at 14 k-points) on 16 vCPUs (AMD EPYC).", "Together these used 28 vCPU-minutes."]}}